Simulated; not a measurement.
{"formula": "GeSb2Te4", "space_group": "R-3m", "property": "quasiparticle band gap", "method": {"name": "G₀W₀ from r²SCAN, without phonons or spin–orbit coupling", "program": "dft", "known_error": "In our tests on 16 semiconductors with heavy atoms, none an oxide, G₀W₀ from r²SCAN missed the measured band gap by 0.2 eV on average without spin–orbit coupling, and by 0.13 with it."}, "notes": ["Spin–orbit coupling on Sb and Te can narrow the gap by tenths of an eV or more where their p or d states form a band edge, above all a degenerate one.", "The DFT code gives the quasiparticle levels, and our own scripts extrapolate them in plane waves and k-points and interpolate them onto a denser mesh of k-points.", "Coordinates of k are in the reciprocal axes of the conventional cell."], "structure": {"cell": {"a": 4.26, "c": 41.376}, "sites": [["Ge", "3a", 0, 0, 0], ["Sb", "6c", 0, 0, 0.4224], ["Te", "6c", 0, 0, 0.1302], ["Te", "6c", 0, 0, 0.2928]], "relaxed_in": "r²SCAN+rVV10", "starting_structure": "a calculated one from the Alexandria database"}, "values": {"band_gap_eV": 0.52, "gap_type": "indirect, but nearly direct", "valence_top_at": "zone-boundary point k = (0, 0, 1.5)", "conduction_bottom_at": "near k = (0, 0.06, 0.33)", "least_direct_gap_eV": 0.57, "least_direct_gap_at": "zone-boundary point k = (0, 0, 1.5)", "numerical_error_eV": 0.07, "quasiparticle_weight_at_valence_top": 0.76, "quasiparticle_weight_at_conduction_bottom": 0.76, "gap_between_the_same_states_in_r²SCAN_eV": 0.33, "gap_between_the_same_states_with_bare_exchange_eV": 3.1, "band_gap_with_spin_orbit_eV": null}, "ground_state": {"method": "r²SCAN+rVV10", "program": "dft", "energy_above_hull_meV_per_atom": 8, "band_gap_eV": 0.33, "band_gap_with_spin_orbit_eV": 0.0, "magnetic_order": "none"}, "notes_on_the_results": {"notes": ["G₀W₀ starts from r²SCAN without rVV10, whose gap on this structure is 0.33 eV.", "At their nearest, the two edges' k-points lie 0.20 Å⁻¹ apart.", "On 64 k-points, with the screening and the empty bands cut off at 100 eV, G₀W₀'s gap is an unconverged 0.46 eV. Extrapolating the mesh, from 25 and 64 points, changes that by −0.04 eV. Extrapolating the basis, by runs with harder PAW files and cutoffs of up to 260 eV on a coarser mesh, and by a remainder that is fitted to higher cutoffs in small cells, changes it by +0.10 eV. An edge lies between the mesh's points, where the correction is interpolated. The numerical error is about ±0.07 eV, mostly from the basis.", "The gap with spin–orbit coupling isn't given as a value. The coupling leaves r²SCAN with little or no gap. Adding its shifts all the same would leave 0.23 eV, which may be far out."]}, "run_times": {"this_property": ["G₀W₀@r²SCAN quasiparticle energies with their ground state, 4 runs (7 atoms): from 18 s (4 k-points, 546 bands, 100 eV screening cutoff) to 2.4 min (4 k-points, 1,103 bands, 165 eV screening cutoff) on 4 vCPUs, summing to 5.2 min.", "G₀W₀@r²SCAN quasiparticle energies with their ground state, 2 runs (7 atoms): 1.7 min (4 k-points, 2,123 bands, 260 eV screening cutoff) and 2.6 min (64 k-points, 546 bands, 100 eV screening cutoff) on 16 vCPUs (AMD EPYC).", "r²SCAN+rVV10 single point with band energies, 2 runs (7 atoms, 121 k-points): 11 s (bands at 1 k-point) and 13 s (bands at 8 k-points) on 4 vCPUs (AMD EPYC).", "r²SCAN single point, 2 runs (7 atoms): 3 s (49 k-points) and 8 s (196 k-points) on 4 vCPUs.", "r²SCAN single point with band energies, 4 runs (7 atoms, 121 k-points): from 8 s (bands at 1 k-point) to 27 s (bands at 89 k-points) on 4 vCPUs, summing to 58 s.", "r²SCAN+SOC single point with band energies (7 atoms, 100 k-points, with a search for the band edges): 39 s on 16 vCPUs (AMD EPYC).", "Together these used 1.8 vCPU-hours."]}}